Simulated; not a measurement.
{"formula": "Y2S3", "space_group": "P2_1/m", "property": "effective masses", "method": {"name": "r²SCAN without spin–orbit coupling or phonons, as the bare bands' conductivity masses, averaged over each edge's carriers at 300 K", "program": "The DFT code and BoltzTraP2 26.3.1", "known_error": "In our tests against HSE06 with spin–orbit coupling, r²SCAN's mean masses were 8% off for the electrons of 12 semiconductors and 13% off for the holes of nine, which were mostly too light."}, "notes": ["A carrier's mass is the harmonic mean over directions.", "The distance to the next band is the least at one k-point, among the states within 0.1 eV of the edge.", "The remaining notes are on the crystal's structure and ground state.", "A real form can lie above another if it is made at high pressure or temperature. DFT can also misrank two forms, as r²SCAN puts rutile above anatase, and hcp Co above bcc.", "The gap in r²SCAN is typically 20 to 30% too narrow, by our tests."], "caution": "The crystal's structure or ground state is in some doubt; see the notes after the results.", "structure": {"cell": {"a": 10.201, "b": 4.033, "c": 17.646, "beta": 98.63}, "sites": [["Y", "2e", 0.013, 0.25, 0.101], ["Y", "2e", 0.3112, 0.25, 0.4798], ["Y", "2e", 0.3126, 0.25, 0.7796], ["Y", "2e", 0.3757, 0.25, 0.0699], ["Y", "2e", 0.6702, 0.25, 0.7185], ["Y", "2e", 0.9513, 0.25, 0.3852], ["S", "2e", 0.1323, 0.25, 0.9687], ["S", "2e", 0.1816, 0.25, 0.3184], ["S", "2e", 0.2306, 0.25, 0.6273], ["S", "2e", 0.4484, 0.25, 0.9248], ["S", "2e", 0.4928, 0.25, 0.2319], ["S", "2e", 0.5491, 0.25, 0.5757], ["S", "2e", 0.7897, 0.25, 0.8687], ["S", "2e", 0.8619, 0.25, 0.2177], ["S", "2e", 0.8844, 0.25, 0.5327]], "relaxed_in": "r²SCAN", "starting_structure": "a measured one from the Crystallography Open Database"}, "values": {"electron_mass_mₑ": 0.82, "electron_masses_by_direction_mₑ": {"along b": 0.4, "at 3° from the normal to the bc plane": 1.1, "at 3° from c": 3.8}, "electron_density_of_states_mass_mₑ": 0.88, "effective_density_of_conduction_states_at_300_K_per_cm3": 2.1e+19, "conduction_bottom_at": "Γ", "distance_to_the_next_conduction_band_eV": 0.09, "hole_mass_mₑ": 1.3, "hole_masses_by_direction_mₑ": {"at 38° from a": 0.98, "along b": 1.1, "at 38° from the normal to the ab plane": 2.5}, "hole_density_of_states_mass_mₑ": 1.2, "effective_density_of_valence_states_at_300_K_per_cm3": 3.2e+19, "valence_top_at": "Γ", "distance_to_the_next_valence_band_eV": 0.13}, "ground_state": {"method": "r²SCAN", "program": "dft", "energy_above_hull_meV_per_atom": 9, "magnetic_order": "none"}, "notes_on_the_results": {"notes": ["The remaining notes are on the crystal's structure and ground state.", "The crystal lies 9 meV per atom above another structure of this formula, one built by analogy with a form of Tm₂S₃, in space group Ia-3."]}, "run_times": {"this_property": ["r²SCAN single point with band energies, 6 runs (30 atoms, 16 k-points): from 13 s (bands at 28 k-points) to 65 s (bands at 253 k-points) on 16 vCPUs (AMD EPYC), summing to 3.6 min.", "BoltzTraP2, band interpolation and Boltzmann transport (30 atoms, 7 bands, 399 irreducible k-points): 8 s on 4 vCPUs (AMD EPYC).", "Together these used 59 vCPU-minutes."]}}